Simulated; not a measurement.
{"material": "TiCr₂ on SiGe(001)", "family": "metallic compounds on silicon and germanium", "design": {"semiconductor": "SiGe", "face": "(001)", "contact": "TiCr2"}, "name": "TiCr₂ on SiGe(001)", "semiconductor": "SiGe", "semiconductor_face": "(001)", "contact": "TiCr2", "contact_structure": "relaxed from COD 1525361", "contact_space_group": "P6_3/mmc", "spin": "none, so any magnetic order is left out", "terminating_element": null, "segregated_element": null, "method": "Periodic cells of alternating semiconductor and contact, each with two interfaces and its own orientation of the contact, which takes the strain. The learned potential PET-MAD chose each cell's endings and arrangement. Our DFT code then relaxed all but the semiconductor's middle in r²SCAN (PAW, 480 eV). A barrier joins r²SCAN's Fermi level to the bulk's HSE06 band edges through the electrostatic potential in that middle, with spin–orbit coupling in the valence edge. It and the interface energy are means of the cell's two interfaces. The interface energy is against the bulk semiconductor and the strained contact, whose strain energy is the learned potential's, at the chemical potentials given, which are in the middle of any range that is left free, and against the pure element for any added atoms. That with no reservoir has each cell at the potentials that favour it least, of those that the two crystals allow. A relaxation has settled once its forces are under 0.12 eV/Å and the next step promises under 0.03 eV, or once they are under 0.35 eV/Å and two steps have gained under 0.03 eV.", "check_against_measurements": {"summary": "This method failed its comparison with measurements on such contacts. Against published barriers of 12 compound contacts on Si and Ge, half of them sputtered nitrides and most with one reading, it was 0.30 eV off (root mean square). The difference between two contacts was 0.36 eV off, which is worse than the 0.26 eV of predicting none, and had the right sign in only 7 of 18 pairs that differ by 0.2 eV or more. Three of the nitrides, including the worst miss, had an amorphous layer at the interface, which the calculation lacks, but it fails without them too. SiGe and interface energies are unchecked. So these values are this method's, and aren't known to be a real contact's.", "properties": {}}, "notes": ["every interface is clean and at 0 K; the search lets the outer 3 to 4 Å of each crystal mix, which for a reactive metal can take up most or all of the contact, as that may be only 11 Å thick", "the search is short and can miss the lowest arrangement, and the barriers have no image lowering or band bending", "the k-mesh is shifted to leave out the zone's centre, so states at a band's very edge aren't sampled; a negative barrier means that the Fermi level lies in the band, and its size is rough", "VASP supplied the band edges' small steps from the k-mesh to the true extrema, and the spin–orbit shift", "SiGe is an ordered crystal, which stands for the alloy with equal parts"], "caution": "Some of these results are doubtful; see the notes after them.", "electron_barrier_eV": 0.63, "hole_barrier_eV": 0.4, "hse06_band_gap_eV": 1.03, "interface_energy_J_per_m2": 0.09, "interface_energy_with_no_reservoir_J_per_m2": 0.19, "values_are": "means over the cells", "cells_without_a_result": 0, "barrier_standard_error_eV": 0.14, "barrier_standard_error_is": "from the 0.14 eV by which such a contact's cells usually scatter", "chemical_potentials_against_the_elements_eV": {"Si": 0.01, "Ge": 0.01, "Ti": -0.12, "Cr": -0.05}, "cells": [{"contact_face": "(10-10)", "contact_strains_percent": [-0.2, -4.9], "area_angstrom2": 107.6, "formula": "Cr75Ge64Si69Ti48", "electron_barrier_eV": 0.63, "hole_barrier_eV": 0.4, "interface_energy_J_per_m2": 0.09, "rough_electron_barriers_at_the_semiconductors_upper_and_lower_faces_from_the_field_in_its_middle_eV": [0.7, 0.57], "k_mesh": [4, 2, 1], "largest_force_eV_per_angstrom": 0.063, "relaxation_settled": true, "thickest_mixed_layer_angstrom": 2.1, "contact_atoms": 123, "contact_atoms_over_3.6_angstrom_from_the_semiconductors": 77, "structure_from_the_learned_potential": {"lattice_angstrom": [[3.921, 7.841, 0.0], [-11.762, 3.921, 0.0], [-0.961, 3.622, 40.266]], "species": ["Cr", "Cr", "Cr", "Cr", "Cr", "Cr", "Cr", "Cr", "Cr", "Cr", "Cr", "Cr", "Ti", "Ti", "Ti", "Ti", "Ti", "Cr", "Ti", "Cr", "Cr", "Ti", "Cr", "Ti", "Ti", "Si", "Ti", "Ti", "Si", "Ti", "Si", "Si", "Si", "Ge", "Ge", "Ge", "Si", "Ge", "Ge", "Ge", "Ge", "Ti", "Ge", "Si", "Si", "Si", "Si", "Si", "Si", "Si", "Ge", "Ge", "Ge", "Ge", "Ge", "Ge", "Ge", "Si", "Si", "Si", "Si", "Si", "Si", "Si", "Ge", "Ge", "Ge", "Ge", "Ge", "Ge", "Ge", "Si", "Si", "Si", "Si", "Si", "Si", "Si", "Ge", "Ge", "Ge", "Ge", "Ge", "Ge", "Ge", "Si", "Si", "Si", "Si", "Si", "Si", "Si", "Ge", "Ge", "Ge", "Ge", "Ge", "Ge", "Ge", "Si", "Si", "Si", "Si", "Si", "Si", "Si", "Ge", "Ge", "Ge", "Ge", "Ge", "Ge", "Ge", "Si", "Si", "Si", "Si", "Si", "Si", "Si", "Ge", "Ge", "Ge", "Ge", "Ge", "Ge", "Ge", "Si", "Si", "Si", "Si", "Si", "Si", "Si", "Ge", "Ge", "Ge", "Ge", "Ge", "Ge", "Ge", "Si", "Si", "Si", "Si", "Si", "Si", "Si", "Ge", "Ge", "Ge", "Ge", "Ge", "Ti", "Si", "Ti", "Ge", "Ge", "Si", "Si", "Cr", "Ti", "Cr", "Si", "Ti", "Ti", "Si", "Si", "Si", "Cr", "Cr", "Cr", "Ti", "Ti", "Ti", "Ti", "Ti", "Ti", "Cr", "Cr", "Cr", "Cr", "Cr", "Cr", "Cr", "Cr", "Cr", "Cr", "Cr", "Cr", "Cr", "Cr", "Cr", "Cr", "Cr", "Cr", "Ti", "Ti", "Ti", "Ti", "Ti", "Ti", "Cr", "Cr", "Cr", "Cr", "Cr", "Cr", "Ti", "Ti", "Ti", "Ti", "Ti", "Ti", "Cr", "Cr", "Cr", "Cr", "Cr", "Cr", "Cr", "Cr", "Cr", "Cr", "Cr", "Cr", "Cr", "Cr", "Cr", "Cr", "Cr", "Cr", "Ti", "Ti", "Ti", "Ti", "Ti", "Ti", "Cr", "Cr", "Cr", "Cr", "Cr", "Cr", "Ti", "Ti", "Ti", "Ti", "Ti", "Ti", "Cr", "Cr", "Cr", "Cr", "Cr", "Cr"], "cartesian_positions_angstrom": [[-4.193, 5.98, -15.318], [-7.481, 4.007, -15.295], [-0.895, 7.957, -15.272], [-6.787, 9.932, -15.261], [1.731, 4.094, -15.265], [-1.522, 2.124, -15.231], [-5.171, 3.962, -14.591], [-6.536, 5.98, -14.572], [-7.748, 7.945, -14.542], [-3.849, 2.091, -14.494], [2.694, 6.096, -14.491], [1.441, 8.016, -14.47], [-2.622, 9.585, -13.962], [-2.477, 4.29, -13.927], [0.081, 5.843, -13.922], [-9.145, 5.796, -13.897], [-5.1, 8.124, -13.852], [-2.524, 6.897, -13.865], [0.148, 0.433, -13.83], [0.064, 3.18, -13.853], [-5.157, 10.852, -13.818], [-4.665, 5.664, -12.576], [-4.616, 2.947, -12.5], [-7.143, 9.734, -12.5], [-7.121, 4.149, -12.475], [-7.103, 6.959, -12.442], [-0.56, 8.152, -12.371], [-9.587, 8.276, -12.414], [2.192, 7.141, -12.325], [-1.871, 1.896, -12.163], [-0.677, 4.369, -11.92], [-9.727, 4.096, -11.839], [-3.168, 7.717, -11.818], [0.762, 2.25, -11.728], [-4.665, 9.685, -11.59], [-3.022, 4.15, -11.233], [-2.337, 9.87, -11.084], [-0.113, 6.27, -10.487], [-7.793, 5.65, -10.421], [-8.261, 9.403, -10.298], [-3.76, 1.807, -10.238], [0.048, 0.263, -10.272], [-3.824, 6.143, -10.042], [-6.001, 9.786, -9.392], [-9.928, 5.896, -9.271], [-1.62, 1.915, -9.135], [-5.917, 5.914, -8.953], [1.705, 5.903, -8.925], [-5.698, 1.99, -8.858], [-1.845, 5.946, -8.825], [-9.824, 3.904, -7.815], [-5.923, 7.944, -7.707], [1.864, 3.844, -7.672], [-1.892, 3.86, -7.652], [1.981, 7.886, -7.603], [-5.852, 3.971, -7.565], [-1.933, 7.891, -7.485], [0.048, -0.016, -6.269], [-0.008, 3.901, -6.21], [-7.887, 3.912, -6.294], [-7.886, 7.853, -6.295], [0.04, 7.862, -6.188], [-3.865, 3.911, -6.243], [-3.974, 7.867, -6.244], [0.0, 1.96, -4.852], [0.0, 5.881, -4.852], [-7.841, 5.881, -4.852], [-7.841, 9.802, -4.852], [-3.921, 1.96, -4.852], [-3.921, 5.881, -4.852], [-3.921, 9.802, -4.852], [-5.881, 9.802, -3.465], [-9.802, 5.881, -3.465], [-5.881, 1.96, -3.465], [-5.881, 5.881, -3.465], [1.96, 5.881, -3.465], [-1.96, 1.96, -3.465], [-1.96, 5.881, -3.465], [-9.802, 3.921, -2.079], [1.96, 3.921, -2.079], [-5.881, 3.921, -2.079], [-5.881, 7.841, -2.079], [1.96, 7.841, -2.079], [-1.96, 3.921, -2.079], [-1.96, 7.841, -2.079], [-3.921, 7.841, -0.693], [-7.841, 3.921, -0.693], [0.0, 7.841, -0.693], [-3.921, 3.921, -0.693], [-7.841, 7.841, -0.693], [0.0, 0.0, -0.693], [0.0, 3.921, -0.693], [-3.921, 9.802, 0.693], [-7.841, 5.881, 0.693], [-3.921, 1.96, 0.693], [-3.921, 5.881, 0.693], [-7.841, 9.802, 0.693], [0.0, 1.96, 0.693], [0.0, 5.881, 0.693], [-1.96, 5.881, 2.079], [-5.881, 1.96, 2.079], [1.96, 5.881, 2.079], [-1.96, 1.96, 2.079], [-5.881, 5.881, 2.079], [-5.881, 9.802, 2.079], [-9.802, 5.881, 2.079], [-1.96, 7.841, 3.465], [-5.881, 3.921, 3.465], [1.96, 7.841, 3.465], [-1.96, 3.921, 3.465], [-5.881, 7.841, 3.465], [-9.802, 3.921, 3.465], [1.96, 3.921, 3.465], [0.0, 3.921, 4.852], [0.0, 7.841, 4.852], [-7.841, 7.841, 4.852], [0.0, 0.0, 4.852], [-3.921, 3.921, 4.852], [-3.921, 7.841, 4.852], [-7.841, 3.921, 4.852], [-0.022, 5.879, 6.225], [-3.859, 1.962, 6.224], [-7.861, 9.82, 6.253], [0.048, 1.94, 6.258], [-3.922, 5.887, 6.279], [-3.938, 9.791, 6.2], [-7.885, 5.878, 6.269], [-5.872, 9.835, 7.62], [-5.868, 1.998, 7.509], [-5.927, 5.912, 7.645], [1.907, 5.899, 7.632], [-1.897, 1.87, 7.642], [-1.934, 5.844, 7.679], [-9.812, 5.874, 7.761], [-6.087, 7.891, 9.028], [-5.921, 3.904, 8.934], [-1.866, 7.946, 8.918], [-9.802, 3.856, 9.136], [-1.831, 3.792, 9.019], [1.949, 3.997, 9.074], [1.927, 7.801, 9.115], [-3.956, 7.926, 10.064], [-7.87, 10.931, 10.347], [-3.905, 3.775, 10.178], [-8.014, 8.547, 10.588], [-7.76, 3.911, 10.509], [0.047, 4.017, 10.594], [-0.063, 7.973, 10.578], [-3.532, 5.883, 11.14], [-1.098, 5.991, 11.606], [0.976, 2.09, 11.719], [-3.766, 9.648, 11.734], [-7.243, 5.669, 12.095], [-5.861, 7.879, 12.192], [1.904, 5.738, 12.247], [3.113, 8.063, 12.506], [-4.15, 2.226, 12.018], [-7.344, 9.874, 12.874], [-1.927, 2.491, 12.98], [-4.891, 5.668, 13.04], [0.102, 4.505, 13.21], [-8.907, 7.413, 13.275], [-9.112, 4.716, 13.406], [-2.137, 8.581, 13.479], [0.262, 7.402, 13.394], [-6.35, 3.414, 13.46], [-4.834, 9.884, 13.951], [-2.035, 5.833, 14.039], [0.438, 2.073, 14.052], [-6.758, 8.575, 14.809], [2.337, 8.676, 14.823], [-4.114, 4.649, 14.931], [2.419, 5.955, 14.845], [-6.747, 5.943, 14.86], [-4.089, 2.05, 14.853], [-4.201, 7.388, 14.937], [-1.574, 3.535, 15.177], [-6.889, 11.359, 15.022], [-9.35, 5.691, 15.524], [-2.84, 9.601, 15.566], [1.072, 3.827, 15.592], [-0.15, 5.692, 15.596], [-1.539, 7.691, 15.631], [-8.122, 3.778, 15.57], [-8.396, 7.682, 16.247], [-5.808, 3.733, 16.304], [0.746, 7.68, 16.288], [-5.147, 9.605, 16.365], [-2.505, 5.713, 16.45], [0.094, 1.79, 16.445], [-2.233, 1.789, 17.116], [-4.847, 5.721, 17.1], [-7.453, 9.634, 17.073], [-3.496, 3.716, 17.141], [-6.105, 7.623, 17.059], [3.029, 7.639, 17.092], [-3.431, 7.913, 17.766], [-9.959, 3.993, 17.768], [-0.786, 4.004, 17.839], [-0.952, 9.403, 17.754], [-7.483, 5.472, 17.729], [1.681, 5.484, 17.749], [-3.5, 10.623, 17.794], [1.768, 2.785, 17.789], [-0.861, 6.714, 17.826], [-2.845, 2.783, 19.228], [-5.464, 6.69, 19.196], [3.69, 6.691, 19.206], [-5.397, 3.992, 19.227], [-8.004, 7.908, 19.21], [1.144, 7.92, 19.232], [-2.914, 5.481, 19.255], [-5.53, 9.387, 19.213], [-0.294, 1.548, 19.248], [-8.056, 3.729, 19.903], [1.106, 3.735, 19.921], [-1.519, 7.666, 19.926], [-2.863, 9.653, 19.91], [-9.394, 5.729, 19.907], [-0.237, 5.745, 19.933], [-6.445, 11.587, 20.655], [-1.202, 3.762, 20.682], [-3.829, 7.672, 20.656], [-7.095, 5.707, 20.65], [2.06, 5.715, 20.662], [-0.554, 9.645, 20.67], [-3.51, 3.788, 21.431], [-6.134, 7.683, 21.392], [3.017, 7.695, 21.409], [-4.786, 5.692, 21.415], [-7.406, 9.605, 21.4], [-2.17, 1.789, 21.424], [-4.742, 9.863, 22.078], [0.486, 2.031, 22.108], [-2.116, 5.96, 22.111], [-6.173, 3.512, 22.09], [-8.799, 7.423, 22.087], [0.363, 7.452, 22.104], [-8.735, 4.721, 22.103], [0.426, 4.743, 22.126], [-2.183, 8.662, 22.12], [-4.14, 4.756, 23.557], [-6.775, 8.623, 23.502], [2.384, 8.669, 23.527], [-6.706, 5.925, 23.536], [2.444, 5.953, 23.551], [-4.058, 2.07, 23.569], [-4.22, 7.427, 23.544], [-6.845, 11.335, 23.554], [-1.593, 3.536, 23.594], [-9.381, 5.658, 24.231], [-0.199, 5.716, 24.236], [-2.815, 9.61, 24.206], [-8.108, 3.742, 24.194], [1.048, 3.779, 24.238], [-1.54, 7.728, 24.216]]}, "structure_relaxed_in_r2scan": {"lattice_angstrom": [[3.921, 7.841, 0.0], [-11.762, 3.921, 0.0], [-0.944, 3.626, 40.237]], "species": ["Cr", "Cr", "Cr", "Cr", "Cr", "Cr", "Cr", "Cr", "Cr", "Cr", "Cr", "Cr", "Ti", "Ti", "Ti", "Ti", "Ti", "Cr", "Ti", "Cr", "Cr", "Ti", "Cr", "Ti", "Ti", "Si", "Ti", "Ti", "Si", "Ti", "Si", "Si", "Si", "Ge", "Ge", "Ge", "Si", "Ge", "Ge", "Ge", "Ge", "Ti", "Ge", "Si", "Si", "Si", "Si", "Si", "Si", "Si", "Ge", "Ge", "Ge", "Ge", "Ge", "Ge", "Ge", "Si", "Si", "Si", "Si", "Si", "Si", "Si", "Ge", "Ge", "Ge", "Ge", "Ge", "Ge", "Ge", "Si", "Si", "Si", "Si", "Si", "Si", "Si", "Ge", "Ge", "Ge", "Ge", "Ge", "Ge", "Ge", "Si", "Si", "Si", "Si", "Si", "Si", "Si", "Ge", "Ge", "Ge", "Ge", "Ge", "Ge", "Ge", "Si", "Si", "Si", "Si", "Si", "Si", "Si", "Ge", "Ge", "Ge", "Ge", "Ge", "Ge", "Ge", "Si", "Si", "Si", "Si", "Si", "Si", "Si", "Ge", "Ge", "Ge", "Ge", "Ge", "Ge", "Ge", "Si", "Si", "Si", "Si", "Si", "Si", "Si", "Ge", "Ge", "Ge", "Ge", "Ge", "Ge", "Ge", "Si", "Si", "Si", "Si", "Si", "Si", "Si", "Ge", "Ge", "Ge", "Ge", "Ge", "Ti", "Si", "Ti", "Ge", "Ge", "Si", "Si", "Cr", "Ti", "Cr", "Si", "Ti", "Ti", "Si", "Si", "Si", "Cr", "Cr", "Cr", "Ti", "Ti", "Ti", "Ti", "Ti", "Ti", "Cr", "Cr", "Cr", "Cr", "Cr", "Cr", "Cr", "Cr", "Cr", "Cr", "Cr", "Cr", "Cr", "Cr", "Cr", "Cr", "Cr", "Cr", "Ti", "Ti", "Ti", "Ti", "Ti", "Ti", "Cr", "Cr", "Cr", "Cr", "Cr", "Cr", "Ti", "Ti", "Ti", "Ti", "Ti", "Ti", "Cr", "Cr", "Cr", "Cr", "Cr", "Cr", "Cr", "Cr", "Cr", "Cr", "Cr", "Cr", "Cr", "Cr", "Cr", "Cr", "Cr", "Cr", "Ti", "Ti", "Ti", "Ti", "Ti", "Ti", "Cr", "Cr", "Cr", "Cr", "Cr", "Cr", "Ti", "Ti", "Ti", "Ti", "Ti", "Ti", "Cr", "Cr", "Cr", "Cr", "Cr", "Cr"], "cartesian_positions_angstrom": [[-4.207, 5.984, -15.268], [-7.494, 4.004, -15.287], [-0.929, 7.952, -15.246], [-6.817, 9.932, -15.252], [1.704, 4.096, -15.269], [-1.545, 2.116, -15.233], [-5.197, 3.963, -14.578], [-6.526, 5.973, -14.533], [-7.8, 7.961, -14.508], [-3.877, 2.103, -14.519], [2.685, 6.105, -14.467], [1.402, 8.022, -14.458], [-2.655, 9.58, -13.95], [-2.51, 4.265, -13.934], [0.047, 5.859, -13.935], [-9.192, 5.799, -13.909], [-5.13, 8.13, -13.847], [-2.532, 6.85, -13.792], [0.151, 0.436, -13.836], [0.034, 3.181, -13.848], [-5.158, 10.847, -13.818], [-4.724, 5.658, -12.521], [-4.64, 2.919, -12.484], [-7.204, 9.752, -12.497], [-7.114, 4.164, -12.5], [-7.184, 6.947, -12.432], [-0.592, 8.176, -12.387], [-9.645, 8.316, -12.469], [2.195, 7.189, -12.309], [-1.894, 1.897, -12.146], [-0.73, 4.399, -11.909], [-9.729, 4.112, -11.846], [-3.169, 7.728, -11.758], [0.762, 2.262, -11.73], [-4.702, 9.68, -11.57], [-3.071, 4.154, -11.221], [-2.378, 9.931, -11.034], [-0.1, 6.28, -10.468], [-7.813, 5.625, -10.401], [-8.273, 9.358, -10.274], [-3.765, 1.81, -10.23], [0.004, 0.256, -10.346], [-3.82, 6.172, -10.008], [-6.03, 9.794, -9.387], [-9.932, 5.898, -9.23], [-1.598, 1.916, -9.157], [-5.92, 5.882, -8.941], [1.692, 5.865, -8.891], [-5.706, 1.982, -8.824], [-1.827, 5.93, -8.825], [-9.814, 3.911, -7.798], [-5.914, 7.941, -7.717], [1.873, 3.827, -7.635], [-1.883, 3.835, -7.66], [1.975, 7.885, -7.623], [-5.843, 3.962, -7.534], [-1.931, 7.867, -7.476], [0.035, -0.018, -6.27], [-0.008, 3.896, -6.198], [-7.874, 3.91, -6.273], [-7.871, 7.855, -6.286], [0.044, 7.863, -6.186], [-3.854, 3.91, -6.235], [-3.972, 7.863, -6.241], [0.0, 1.96, -4.852], [0.0, 5.881, -4.852], [-7.841, 5.881, -4.852], [-7.841, 9.802, -4.852], [-3.921, 1.96, -4.852], [-3.921, 5.881, -4.852], [-3.921, 9.802, -4.852], [-5.881, 9.802, -3.465], [-9.802, 5.881, -3.465], [-5.881, 1.96, -3.465], [-5.881, 5.881, -3.465], [1.96, 5.881, -3.465], [-1.96, 1.96, -3.465], [-1.96, 5.881, -3.465], [-9.802, 3.921, -2.079], [1.96, 3.921, -2.079], [-5.881, 3.921, -2.079], [-5.881, 7.841, -2.079], [1.96, 7.841, -2.079], [-1.96, 3.921, -2.079], [-1.96, 7.841, -2.079], [-3.921, 7.841, -0.693], [-7.841, 3.921, -0.693], [0.0, 7.841, -0.693], [-3.921, 3.921, -0.693], [-7.841, 7.841, -0.693], [0.0, 0.0, -0.693], [0.0, 3.921, -0.693], [-3.921, 9.802, 0.693], [-7.841, 5.881, 0.693], [-3.921, 1.96, 0.693], [-3.921, 5.881, 0.693], [-7.841, 9.802, 0.693], [0.0, 1.96, 0.693], [0.0, 5.881, 0.693], [-1.96, 5.881, 2.079], [-5.881, 1.96, 2.079], [1.96, 5.881, 2.079], [-1.96, 1.96, 2.079], [-5.881, 5.881, 2.079], [-5.881, 9.802, 2.079], [-9.802, 5.881, 2.079], [-1.96, 7.841, 3.465], [-5.881, 3.921, 3.465], [1.96, 7.841, 3.465], [-1.96, 3.921, 3.465], [-5.881, 7.841, 3.465], [-9.802, 3.921, 3.465], [1.96, 3.921, 3.465], [0.0, 3.921, 4.852], [0.0, 7.841, 4.852], [-7.841, 7.841, 4.852], [0.0, 0.0, 4.852], [-3.921, 3.921, 4.852], [-3.921, 7.841, 4.852], [-7.841, 3.921, 4.852], [-0.013, 5.882, 6.22], [-3.859, 1.964, 6.214], [-7.849, 9.826, 6.256], [0.048, 1.94, 6.247], [-3.909, 5.892, 6.271], [-3.935, 9.788, 6.198], [-7.877, 5.881, 6.266], [-5.856, 9.832, 7.627], [-5.864, 1.991, 7.495], [-5.908, 5.914, 7.631], [1.919, 5.906, 7.622], [-1.898, 1.883, 7.616], [-1.926, 5.865, 7.667], [-9.809, 5.882, 7.744], [-6.064, 7.882, 9.031], [-5.889, 3.904, 8.904], [-1.837, 7.954, 8.931], [-9.784, 3.872, 9.137], [-1.807, 3.81, 8.995], [1.955, 4.002, 9.067], [1.926, 7.821, 9.1], [-3.936, 7.916, 10.066], [-7.853, 10.954, 10.321], [-3.882, 3.79, 10.151], [-7.983, 8.578, 10.537], [-7.692, 3.89, 10.481], [0.052, 4.044, 10.583], [-0.036, 8.007, 10.592], [-3.554, 5.884, 11.147], [-1.117, 6.011, 11.6], [0.982, 2.11, 11.719], [-3.748, 9.642, 11.752], [-7.292, 5.668, 12.096], [-5.831, 7.868, 12.184], [1.871, 5.78, 12.239], [3.152, 8.045, 12.521], [-4.229, 2.305, 12.042], [-7.319, 9.869, 12.876], [-2.013, 2.375, 13.012], [-4.93, 5.65, 13.022], [0.122, 4.5, 13.221], [-8.935, 7.411, 13.292], [-9.159, 4.766, 13.479], [-2.166, 8.607, 13.482], [0.282, 7.476, 13.366], [-6.371, 3.429, 13.5], [-4.845, 9.863, 13.958], [-2.007, 5.802, 14.019], [0.418, 2.065, 14.054], [-6.779, 8.561, 14.828], [2.317, 8.638, 14.838], [-4.075, 4.646, 14.906], [2.43, 5.954, 14.846], [-6.75, 5.945, 14.882], [-4.114, 2.042, 14.882], [-4.22, 7.376, 14.957], [-1.563, 3.524, 15.178], [-6.919, 11.354, 15.047], [-9.36, 5.664, 15.513], [-2.851, 9.604, 15.579], [1.07, 3.812, 15.613], [-0.137, 5.689, 15.579], [-1.525, 7.683, 15.606], [-8.121, 3.756, 15.583], [-8.409, 7.682, 16.26], [-5.81, 3.743, 16.3], [0.752, 7.692, 16.288], [-5.166, 9.58, 16.386], [-2.503, 5.716, 16.429], [0.077, 1.788, 16.461], [-2.246, 1.8, 17.124], [-4.85, 5.716, 17.086], [-7.459, 9.63, 17.075], [-3.503, 3.719, 17.108], [-6.125, 7.609, 17.065], [3.008, 7.629, 17.097], [-3.438, 7.906, 17.769], [-9.976, 3.981, 17.777], [-0.802, 4.013, 17.836], [-0.972, 9.401, 17.755], [-7.497, 5.464, 17.743], [1.665, 5.48, 17.766], [-3.513, 10.618, 17.802], [1.755, 2.787, 17.79], [-0.86, 6.712, 17.81], [-2.852, 2.778, 19.224], [-5.467, 6.68, 19.2], [3.684, 6.685, 19.21], [-5.402, 3.99, 19.218], [-8.008, 7.904, 19.209], [1.136, 7.917, 19.232], [-2.916, 5.483, 19.236], [-5.535, 9.384, 19.213], [-0.302, 1.554, 19.245], [-8.065, 3.728, 19.905], [1.099, 3.735, 19.922], [-1.524, 7.666, 19.909], [-2.872, 9.65, 19.908], [-9.402, 5.727, 19.904], [-0.236, 5.742, 19.925], [-6.45, 11.585, 20.657], [-1.208, 3.763, 20.674], [-3.832, 7.671, 20.648], [-7.105, 5.704, 20.643], [2.059, 5.712, 20.659], [-0.561, 9.645, 20.662], [-3.518, 3.791, 21.411], [-6.139, 7.676, 21.385], [3.016, 7.69, 21.398], [-4.793, 5.691, 21.395], [-7.407, 9.601, 21.398], [-2.174, 1.788, 21.406], [-4.746, 9.864, 22.082], [0.48, 2.029, 22.101], [-2.117, 5.964, 22.095], [-6.183, 3.515, 22.088], [-8.806, 7.421, 22.088], [0.359, 7.452, 22.09], [-8.741, 4.723, 22.094], [0.421, 4.74, 22.114], [-2.187, 8.661, 22.099], [-4.145, 4.755, 23.531], [-6.778, 8.622, 23.491], [2.384, 8.664, 23.517], [-6.714, 5.923, 23.522], [2.438, 5.953, 23.54], [-4.066, 2.074, 23.54], [-4.219, 7.429, 23.517], [-6.856, 11.33, 23.549], [-1.604, 3.532, 23.565], [-9.397, 5.642, 24.222], [-0.218, 5.707, 24.222], [-2.835, 9.606, 24.204], [-8.109, 3.737, 24.205], [1.053, 3.78, 24.228], [-1.541, 7.732, 24.204]]}}], "notes_on_the_results": {"notes": ["in its cell the two crystals have mixed, so the interface isn't abrupt: the barrier there is that of the mixed layer found, and not of the contact's own crystal and face, and the interface energy includes the heat of that reaction, as far as this thin cell and short search let it go", "the search could add or remove atoms at the chemical potentials given, as if from a reservoir, and the interface energy includes what that gained; had the two crystals been their only source, with pure elements left over, the same cells would give 0.19 J/m², or less if those elements reacted in turn"]}, "run_times": ["structure search with the learned potential PET-MAD, 2 runs (200 to 256 atoms): 1,249 to 1,628 s each on 16 vCPUs (AMD EPYC).", "r²SCAN relaxation in our DFT code (256 atoms): 433 s on 60 vCPUs (Intel Xeon).", "r²SCAN single point in our DFT code (256 atoms): 1,238 s on 60 vCPUs (Intel Xeon)."]}